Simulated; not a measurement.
{"series": "Monolayers of CuInP₂S₆'s type, with X, La and S", "what_changes": "the element X", "about": "These values are gathered from the members' own records, and the series may have further members that aren't given here. A pair of members is compared in the methods that have both. The methods disagree on it if two put it in opposite orders, each by more than any stated margin, and it's otherwise too close to tell if one is within that margin. Signs are counted likewise. A percentage is null where the mean size is within the margin. Agreement between methods doesn't show that they're right.", "quantities": [{"quantity": "the size of the polarisation, in pC/m", "methods_and_checks": ["Plane-wave PAW DFT in VASP, for free-standing layers with static nuclei, each in its method's own structure. Any values in HSE06 or the RPA are instead single points on the r²SCAN+rVV10 structures. Each layer's type of structure is assumed, and it may never have been made in that form. The cell is hexagonal, with 10 atoms. The polar shift is the height of the mobile ion (Cu or Ag) over the middle of the chalcogens' two planes. The barrier is the top of the path over the polar form, with that form's lattice held. Polarisations, energies and gaps weren't checked against measurements. r²SCAN+rVV10's polar displacements are 21% off those measured in bulk crystals."], "members": [{"member": "AgLaP₂S₆", "note": "In r²SCAN+rVV10 and r²SCAN another form lies lower.", "r²SCAN+rVV10": 2.35, "r²SCAN": 1.7, "PBEsol": 2.54, "LDA": 3.18, "HSE06": 2.43}, {"member": "CuLaP₂S₆", "note": "In r²SCAN+rVV10, r²SCAN, PBEsol and LDA another form lies lower.", "r²SCAN+rVV10": 0.36, "r²SCAN": 0.19, "PBEsol": 1.18, "LDA": 1.86, "HSE06": 0.41}], "agreement": {"margin": 0.1, "all methods": {"on_each_member's_sign": {"agree": 2, "disagree": 0}, "on_each_pair's_order": {"agree": 1, "disagree": 0}}, "r²SCAN against r²SCAN+rVV10": {"on_each_member's_sign": {"agree": 2, "disagree": 0}, "on_each_pair's_order": {"agree": 1, "disagree": 0}, "mean_difference": -0.41, "mean_absolute_difference_as_percent_of_the_mean_size": 30.3, "mean_absolute_difference_in_changes_between_members_as_percent_of_their_mean_size": 24.1}, "PBEsol against r²SCAN+rVV10": {"on_each_member's_sign": {"agree": 2, "disagree": 0}, "on_each_pair's_order": {"agree": 1, "disagree": 0}, "mean_difference": 0.505, "mean_absolute_difference_as_percent_of_the_mean_size": 37.3, "mean_absolute_difference_in_changes_between_members_as_percent_of_their_mean_size": 31.7}, "LDA against r²SCAN+rVV10": {"on_each_member's_sign": {"agree": 2, "disagree": 0}, "on_each_pair's_order": {"agree": 1, "disagree": 0}, "mean_difference": 1.17, "mean_absolute_difference_as_percent_of_the_mean_size": 86.0, "mean_absolute_difference_in_changes_between_members_as_percent_of_their_mean_size": 33.7}, "HSE06 against r²SCAN+rVV10": {"on_each_member's_sign": {"agree": 2, "disagree": 0}, "on_each_pair's_order": {"agree": 1, "disagree": 0}, "mean_difference": 0.065, "mean_absolute_difference_as_percent_of_the_mean_size": 4.8, "mean_absolute_difference_in_changes_between_members_as_percent_of_their_mean_size": 1.5}}}, {"quantity": "the barrier to uniform reversal with the lattice held, in meV per cell", "methods_and_checks": ["Plane-wave PAW DFT in VASP, for free-standing layers with static nuclei, each in its method's own structure. Any values in HSE06 or the RPA are instead single points on the r²SCAN+rVV10 structures. Each layer's type of structure is assumed, and it may never have been made in that form. The cell is hexagonal, with 10 atoms. The polar shift is the height of the mobile ion (Cu or Ag) over the middle of the chalcogens' two planes. The barrier is the top of the path over the polar form, with that form's lattice held. Polarisations, energies and gaps weren't checked against measurements. r²SCAN+rVV10's polar displacements are 21% off those measured in bulk crystals."], "members": [{"member": "AgLaP₂S₆", "note": "In r²SCAN+rVV10 and r²SCAN another form lies lower.", "r²SCAN+rVV10": 120.38, "r²SCAN": 105.02, "PBEsol": 190.22, "LDA": 249.04, "HSE06": 155.84}, {"member": "CuLaP₂S₆", "note": "In r²SCAN+rVV10, r²SCAN, PBEsol and LDA another form lies lower.", "r²SCAN+rVV10": 229.06, "r²SCAN": 246.26, "PBEsol": 214.4, "LDA": 238.37, "HSE06": 269.02}], "agreement": {"margin": 0.5, "all methods": {"on_each_member's_sign": {"agree": 2, "disagree": 0}, "on_each_pair's_order": {"agree": 0, "disagree": 1}}, "r²SCAN against r²SCAN+rVV10": {"on_each_member's_sign": {"agree": 2, "disagree": 0}, "on_each_pair's_order": {"agree": 1, "disagree": 0}, "mean_difference": 0.92, "mean_absolute_difference_as_percent_of_the_mean_size": 9.3, "mean_absolute_difference_in_changes_between_members_as_percent_of_their_mean_size": 30.0}, "PBEsol against r²SCAN+rVV10": {"on_each_member's_sign": {"agree": 2, "disagree": 0}, "on_each_pair's_order": {"agree": 1, "disagree": 0}, "mean_difference": 27.6, "mean_absolute_difference_as_percent_of_the_mean_size": 24.2, "mean_absolute_difference_in_changes_between_members_as_percent_of_their_mean_size": 77.8}, "LDA against r²SCAN+rVV10": {"on_each_member's_sign": {"agree": 2, "disagree": 0}, "on_each_pair's_order": {"agree": 0, "disagree": 1}, "mean_difference": 69.0, "mean_absolute_difference_as_percent_of_the_mean_size": 39.5, "mean_absolute_difference_in_changes_between_members_as_percent_of_their_mean_size": 109.8}, "HSE06 against r²SCAN+rVV10": {"on_each_member's_sign": {"agree": 2, "disagree": 0}, "on_each_pair's_order": {"agree": 1, "disagree": 0}, "mean_difference": 37.7, "mean_absolute_difference_as_percent_of_the_mean_size": 21.6, "mean_absolute_difference_in_changes_between_members_as_percent_of_their_mean_size": 4.1}}}, {"quantity": "the energy with no polar shift over the polar form's, on that form's lattice, in meV per cell", "methods_and_checks": ["Plane-wave PAW DFT in VASP, for free-standing layers with static nuclei, each in its method's own structure. Any values in HSE06 or the RPA are instead single points on the r²SCAN+rVV10 structures. Each layer's type of structure is assumed, and it may never have been made in that form. The cell is hexagonal, with 10 atoms. The polar shift is the height of the mobile ion (Cu or Ag) over the middle of the chalcogens' two planes. The barrier is the top of the path over the polar form, with that form's lattice held. Polarisations, energies and gaps weren't checked against measurements. r²SCAN+rVV10's polar displacements are 21% off those measured in bulk crystals."], "members": [{"member": "AgLaP₂S₆", "note": "In r²SCAN+rVV10 and r²SCAN another form lies lower.", "r²SCAN+rVV10": 120.38, "r²SCAN": 105.02, "PBEsol": 190.22, "LDA": 249.04, "HSE06": 155.84}, {"member": "CuLaP₂S₆", "note": "In r²SCAN+rVV10, r²SCAN, PBEsol and LDA another form lies lower.", "r²SCAN+rVV10": 264.46, "r²SCAN": 290.37, "PBEsol": 250.55, "LDA": 273.67, "HSE06": 270.34}], "agreement": {"margin": 0.5, "all methods": {"on_each_member's_sign": {"agree": 2, "disagree": 0}, "on_each_pair's_order": {"agree": 1, "disagree": 0}}, "r²SCAN against r²SCAN+rVV10": {"on_each_member's_sign": {"agree": 2, "disagree": 0}, "on_each_pair's_order": {"agree": 1, "disagree": 0}, "mean_difference": 5.28, "mean_absolute_difference_as_percent_of_the_mean_size": 10.7, "mean_absolute_difference_in_changes_between_members_as_percent_of_their_mean_size": 28.6}, "PBEsol against r²SCAN+rVV10": {"on_each_member's_sign": {"agree": 2, "disagree": 0}, "on_each_pair's_order": {"agree": 1, "disagree": 0}, "mean_difference": 28.0, "mean_absolute_difference_as_percent_of_the_mean_size": 21.8, "mean_absolute_difference_in_changes_between_members_as_percent_of_their_mean_size": 58.1}, "LDA against r²SCAN+rVV10": {"on_each_member's_sign": {"agree": 2, "disagree": 0}, "on_each_pair's_order": {"agree": 1, "disagree": 0}, "mean_difference": 68.9, "mean_absolute_difference_as_percent_of_the_mean_size": 35.8, "mean_absolute_difference_in_changes_between_members_as_percent_of_their_mean_size": 82.9}, "HSE06 against r²SCAN+rVV10": {"on_each_member's_sign": {"agree": 2, "disagree": 0}, "on_each_pair's_order": {"agree": 1, "disagree": 0}, "mean_difference": 20.7, "mean_absolute_difference_as_percent_of_the_mean_size": 10.7, "mean_absolute_difference_in_changes_between_members_as_percent_of_their_mean_size": 20.5}}}, {"quantity": "the polar shift, in Å", "methods_and_checks": ["Plane-wave PAW DFT in VASP, for free-standing layers with static nuclei, each in its method's own structure. Any values in HSE06 or the RPA are instead single points on the r²SCAN+rVV10 structures. Each layer's type of structure is assumed, and it may never have been made in that form. The cell is hexagonal, with 10 atoms. The polar shift is the height of the mobile ion (Cu or Ag) over the middle of the chalcogens' two planes. The barrier is the top of the path over the polar form, with that form's lattice held. Polarisations, energies and gaps weren't checked against measurements. r²SCAN+rVV10's polar displacements are 21% off those measured in bulk crystals."], "members": [{"member": "AgLaP₂S₆", "note": "In r²SCAN+rVV10 and r²SCAN another form lies lower.", "r²SCAN+rVV10": 0.886, "r²SCAN": 0.965, "PBEsol": 0.932, "LDA": 0.92}, {"member": "CuLaP₂S₆", "note": "In r²SCAN+rVV10, r²SCAN, PBEsol and LDA another form lies lower.", "r²SCAN+rVV10": 1.309, "r²SCAN": 1.332, "PBEsol": 1.277, "LDA": 1.279}], "agreement": {"margin": 0.01, "all methods": {"on_each_member's_sign": {"agree": 2, "disagree": 0}, "on_each_pair's_order": {"agree": 1, "disagree": 0}}, "r²SCAN against r²SCAN+rVV10": {"on_each_member's_sign": {"agree": 2, "disagree": 0}, "on_each_pair's_order": {"agree": 1, "disagree": 0}, "mean_difference": 0.051, "mean_absolute_difference_as_percent_of_the_mean_size": 4.6, "mean_absolute_difference_in_changes_between_members_as_percent_of_their_mean_size": 13.2}, "PBEsol against r²SCAN+rVV10": {"on_each_member's_sign": {"agree": 2, "disagree": 0}, "on_each_pair's_order": {"agree": 1, "disagree": 0}, "mean_difference": 0.007, "mean_absolute_difference_as_percent_of_the_mean_size": 3.6, "mean_absolute_difference_in_changes_between_members_as_percent_of_their_mean_size": 18.4}, "LDA against r²SCAN+rVV10": {"on_each_member's_sign": {"agree": 2, "disagree": 0}, "on_each_pair's_order": {"agree": 1, "disagree": 0}, "mean_difference": 0.002, "mean_absolute_difference_as_percent_of_the_mean_size": 2.9, "mean_absolute_difference_in_changes_between_members_as_percent_of_their_mean_size": 15.1}}}, {"quantity": "the gap, in eV", "methods_and_checks": ["Plane-wave PAW DFT in VASP, for free-standing layers with static nuclei, each in its method's own structure. Any values in HSE06 or the RPA are instead single points on the r²SCAN+rVV10 structures. Each layer's type of structure is assumed, and it may never have been made in that form. The cell is hexagonal, with 10 atoms. The polar shift is the height of the mobile ion (Cu or Ag) over the middle of the chalcogens' two planes. The barrier is the top of the path over the polar form, with that form's lattice held. Polarisations, energies and gaps weren't checked against measurements. r²SCAN+rVV10's polar displacements are 21% off those measured in bulk crystals."], "members": [{"member": "AgLaP₂S₆", "note": "In r²SCAN+rVV10 and r²SCAN another form lies lower.", "r²SCAN+rVV10": 2.696, "r²SCAN": 2.749, "PBEsol": 2.335, "PBEsol with spin–orbit coupling": 2.323, "LDA": 2.306, "HSE06": 3.376}, {"member": "CuLaP₂S₆", "note": "In r²SCAN+rVV10, r²SCAN, PBEsol and LDA another form lies lower.", "r²SCAN+rVV10": 2.258, "r²SCAN": 2.272, "PBEsol": 1.964, "PBEsol with spin–orbit coupling": 1.93, "LDA": 1.968, "HSE06": 3.083}], "agreement": {"margin": 0.02, "all methods": {"on_each_member's_sign": {"agree": 2, "disagree": 0}, "on_each_pair's_order": {"agree": 1, "disagree": 0}}, "r²SCAN against r²SCAN+rVV10": {"on_each_member's_sign": {"agree": 2, "disagree": 0}, "on_each_pair's_order": {"agree": 1, "disagree": 0}, "mean_difference": 0.0335, "mean_absolute_difference_as_percent_of_the_mean_size": 1.4, "mean_absolute_difference_in_changes_between_members_as_percent_of_their_mean_size": 8.9}, "PBEsol against r²SCAN+rVV10": {"on_each_member's_sign": {"agree": 2, "disagree": 0}, "on_each_pair's_order": {"agree": 1, "disagree": 0}, "mean_difference": -0.328, "mean_absolute_difference_as_percent_of_the_mean_size": 13.2, "mean_absolute_difference_in_changes_between_members_as_percent_of_their_mean_size": 15.3}, "PBEsol with spin–orbit coupling against r²SCAN+rVV10": {"on_each_member's_sign": {"agree": 2, "disagree": 0}, "on_each_pair's_order": {"agree": 1, "disagree": 0}, "mean_difference": -0.351, "mean_absolute_difference_as_percent_of_the_mean_size": 14.2, "mean_absolute_difference_in_changes_between_members_as_percent_of_their_mean_size": 10.3}, "LDA against r²SCAN+rVV10": {"on_each_member's_sign": {"agree": 2, "disagree": 0}, "on_each_pair's_order": {"agree": 1, "disagree": 0}, "mean_difference": -0.34, "mean_absolute_difference_as_percent_of_the_mean_size": 13.7, "mean_absolute_difference_in_changes_between_members_as_percent_of_their_mean_size": 22.8}, "HSE06 against r²SCAN+rVV10": {"on_each_member's_sign": {"agree": 2, "disagree": 0}, "on_each_pair's_order": {"agree": 1, "disagree": 0}, "mean_difference": 0.752, "mean_absolute_difference_as_percent_of_the_mean_size": 30.4, "mean_absolute_difference_in_changes_between_members_as_percent_of_their_mean_size": 33.1}}}]}